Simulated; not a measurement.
{"material": "amorphous P₀.₆Hf₀.₄O₂.₃ on 4H-SiC", "family": "amorphous insulators on GaN and silicon carbide", "design": {"channel": "4H-SiC", "host": "P", "guest": "Hf", "share": 0.4, "nitrogen": 0}, "what": "one periodic stack of amorphous P₀.₆Hf₀.₄O₂.₃ and 4H-SiC(0001), with two interfaces", "formula": "Hf12C120H24O81P18Si120", "method": "Quenched from the melt with the learned potential PET-MAD, and partly relaxed in r²SCAN with the channel's inner planes held. The barriers use this stack's line-up, HSE06 edges for the channel, and dielectric-dependent PBE0 edges for the vibrating glass. The channel is two mirrored halves, whose backs are capped with hydrogen and face each other across a gap.", "check_against_measurements": {"summary": "Barriers for holes were compared with 18 photoemission values from three groups, mostly of simple oxides on GaN. A change of insulator within one group's values was 0.63 eV off, against 1.03 eV for predicting no change, but among the metal oxides alone it was hardly better than predicting no change. Barriers for electrons failed the same check (1.6 eV off, no better than no change), and oxynitrides, the interface's own dipole and the other properties are unchecked.", "properties": {"barrier for holes": {"bar": "missed, with an error in a change of 0.63 eV, where 0.5 was allowed and predicting no change gives 1.03", "least_change_taken_as_resolved": "0.65 eV"}}, "failed": {"barrier for electrons": "an error in a change of 1.63 eV, against a bar of 0.50 and 1.60 for predicting no change"}}, "known_limit": "Against 12 measured cases on GaN and SiC, ten of this method's conduction edges were within about 0.8 eV, as often high as low. MgO's was about 3 eV too low, and that of an oxide of Al and Ti 1.5 eV too high. So a change in the barrier for electrons between insulators was no better than predicting none.", "caveats": ["By our own rule, a cell is partly crystallised if its cations' strongest Bragg peak is over half a perfect crystal's. Glassy ones have 0.15 to 0.4 of it, and some lie between.", "The hybrid's gaps of these glasses can miss those of real films by about 2 eV either way. Silica's is 9.9 eV against a measured 8.9 (Afanas'ev and Stesmans, 2000), and MgO's barriers on GaN are 2.3 eV for holes and 0.1 for electrons, against a measured 1.2 and 2.8 (Supardan and colleagues, 2019)."], "quench_ps": 13.8, "partly_crystallised": false, "strongest_bragg_peak_of_the_cations": 0.258, "barriers_ev": {"electrons": 2.181, "holes": 3.192}, "r2scan_gap_at_one_k_point_ev": 1.848, "largest_force_left_ev_angstrom": 0.182, "structure_from_learned_potential": {"lattice_angstrom": [[9.228, 5.328, 0.0], [-9.228, 5.328, 0.0], [0.0, 0.0, 47.01]], "sites_fractional": [["Si", 0.0041, 0.5065, 0.583], ["Si", 0.1635, 0.8275, 0.5838], ["Si", 0.0024, 0.0077, 0.5829], ["Si", 0.1709, 0.3392, 0.58], ["Si", 0.3352, 0.667, 0.5817], ["Si", 0.3393, 0.1682, 0.5823], ["Si", 0.498, 0.5001, 0.5827], ["Si", 0.6606, 0.8264, 0.5853], ["Si", 0.5005, 0.0018, 0.5825], ["Si", 0.6647, 0.3334, 0.5822], ["Si", 0.8294, 0.6709, 0.5822], ["Si", 0.8371, 0.1694, 0.5819], ["C", 0.1674, 0.6678, 0.5688], ["C", 0.3307, 0.9969, 0.57], ["C", 0.1709, 0.1695, 0.5698], ["C", 0.3336, 0.5008, 0.5678], ["C", 0.5017, 0.8369, 0.5697], ["C", 0.5009, 0.334, 0.5687], ["C", 0.6638, 0.6665, 0.5686], ["C", 0.8319, 0.999, 0.5709], ["C", 0.6698, 0.1683, 0.5697], ["C", 0.8335, 0.502, 0.5707], ["C", 0.0019, 0.8389, 0.5706], ["C", 0.0009, 0.3371, 0.5692], ["Si", 0.1668, 0.667, 0.5291], ["Si", 0.3323, 0.9986, 0.5295], ["Si", 0.1678, 0.1668, 0.5292], ["Si", 0.3335, 0.5002, 0.5286], ["Si", 0.5007, 0.8341, 0.5297], ["Si", 0.5002, 0.3338, 0.5291], ["Si", 0.6657, 0.6667, 0.5293], ["Si", 0.8323, 0.9988, 0.5298], ["Si", 0.6674, 0.1667, 0.5292], ["Si", 0.833, 0.5001, 0.5297], ["Si", 0.0006, 0.835, 0.5297], ["Si", 0.0, 0.3346, 0.529], ["C", 0.1667, 0.5, 0.5161], ["C", 0.3333, 0.8333, 0.5161], ["C", 0.1667, 1.0, 0.5161], ["C", 0.3333, 0.3333, 0.5161], ["C", 0.5, 0.6667, 0.5161], ["C", 0.5, 0.1667, 0.5161], ["C", 0.6667, 0.5, 0.5161], ["C", 0.8333, 0.8333, 0.5161], ["C", 0.6667, 1.0, 0.5161], ["C", 0.8333, 0.3333, 0.5161], ["C", 0.0, 0.6667, 0.5161], ["C", 0.0, 0.1667, 0.5161], ["Si", 0.1667, 0.5, 0.4758], ["Si", 0.3333, 0.8333, 0.4758], ["Si", 0.1667, 1.0, 0.4758], ["Si", 0.3333, 0.3333, 0.4758], ["Si", 0.5, 0.6667, 0.4758], ["Si", 0.5, 0.1667, 0.4758], ["Si", 0.6667, 0.5, 0.4758], ["Si", 0.8333, 0.8333, 0.4758], ["Si", 0.6667, 1.0, 0.4758], ["Si", 0.8333, 0.3333, 0.4758], ["Si", 0.0, 0.6667, 0.4758], ["Si", 0.0, 0.1667, 0.4758], ["C", 0.1667, 0.6667, 0.4624], ["C", 0.3333, 0.0, 0.4624], ["C", 0.1667, 0.1667, 0.4624], ["C", 0.3333, 0.5, 0.4624], ["C", 0.5, 0.8333, 0.4624], ["C", 0.5, 0.3333, 0.4624], ["C", 0.6667, 0.6667, 0.4624], ["C", 0.8333, 0.0, 0.4624], ["C", 0.6667, 0.1667, 0.4624], ["C", 0.8333, 0.5, 0.4624], ["C", 0.0, 0.8333, 0.4624], ["C", 0.0, 0.3333, 0.4624], ["Si", 0.1667, 0.6667, 0.4223], ["Si", 0.3333, 0.0, 0.4223], ["Si", 0.1667, 0.1667, 0.4223], ["Si", 0.3333, 0.5, 0.4223], ["Si", 0.5, 0.8333, 0.4223], ["Si", 0.5, 0.3333, 0.4223], ["Si", 0.6667, 0.6667, 0.4223], ["Si", 0.8333, 0.0, 0.4223], ["Si", 0.6667, 0.1667, 0.4223], ["Si", 0.8333, 0.5, 0.4223], ["Si", 0.0, 0.8333, 0.4223], ["Si", 0.0, 0.3333, 0.4223], ["C", 1.0, 0.5, 0.409], ["C", 0.1667, 0.8333, 0.409], ["C", 0.0, 0.0, 0.409], ["C", 0.1667, 0.3333, 0.409], ["C", 0.3333, 0.6667, 0.409], ["C", 0.3333, 0.1667, 0.409], ["C", 0.5, 0.5, 0.409], ["C", 0.6667, 0.8333, 0.409], ["C", 0.5, 1.0, 0.409], ["C", 0.6667, 0.3333, 0.409], ["C", 0.8333, 0.6667, 0.409], ["C", 0.8333, 0.1667, 0.409], ["Si", 1.0, 0.5, 0.3687], ["Si", 0.1667, 0.8333, 0.3687], ["Si", 0.0, 0.0, 0.3687], ["Si", 0.1667, 0.3333, 0.3687], ["Si", 0.3333, 0.6667, 0.3687], ["Si", 0.3333, 0.1667, 0.3687], ["Si", 0.5, 0.5, 0.3687], ["Si", 0.6667, 0.8333, 0.3687], ["Si", 0.5, 1.0, 0.3687], ["Si", 0.6667, 0.3333, 0.3687], ["Si", 0.8333, 0.6667, 0.3687], ["Si", 0.8333, 0.1667, 0.3687], ["C", 0.1667, 0.6667, 0.3553], ["C", 0.3333, 0.0, 0.3553], ["C", 0.1667, 0.1667, 0.3553], ["C", 0.3333, 0.5, 0.3553], ["C", 0.5, 0.8333, 0.3553], ["C", 0.5, 0.3333, 0.3553], ["C", 0.6667, 0.6667, 0.3553], ["C", 0.8333, 0.0, 0.3553], ["C", 0.6667, 0.1667, 0.3553], ["C", 0.8333, 0.5, 0.3553], ["C", 0.0, 0.8333, 0.3553], ["C", 0.0, 0.3333, 0.3553], ["H", 0.1667, 0.6667, 0.3325], ["H", 0.3333, 0.0, 0.3325], ["H", 0.1667, 0.1667, 0.3325], ["H", 0.3333, 0.5, 0.3325], ["H", 0.5, 0.8333, 0.3325], ["H", 0.5, 0.3333, 0.3325], ["H", 0.6667, 0.6667, 0.3325], ["H", 0.8333, 0.0, 0.3325], ["H", 0.6667, 0.1667, 0.3325], ["H", 0.8333, 0.5, 0.3325], ["H", 0.0, 0.8333, 0.3325], ["H", 0.0, 0.3333, 0.3325], ["Si", 0.0013, 0.5034, 0.9981], ["Si", 0.1681, 0.838, 1.0], ["Si", 0.0037, 0.0027, 0.9998], ["Si", 0.1635, 0.3348, 0.9991], ["Si", 0.3356, 0.6688, 0.0007], ["Si", 0.3336, 0.1709, 0.9991], ["Si", 0.4999, 0.5047, 0.0006], ["Si", 0.6632, 0.8318, 0.0001], ["Si", 0.5021, 0.002, 0.9998], ["Si", 0.6676, 0.3383, 1.0], ["Si", 0.8365, 0.6736, 0.9993], ["Si", 0.8342, 0.1735, 0.9985], ["C", 0.1682, 0.6693, 0.0123], ["C", 0.3358, 0.0045, 0.0128], ["C", 0.167, 0.1705, 0.0133], ["C", 0.331, 0.4999, 0.0134], ["C", 0.5002, 0.8352, 0.014], ["C", 0.5001, 0.3375, 0.0127], ["C", 0.6676, 0.6688, 0.0136], ["C", 0.8328, 0.0022, 0.0111], ["C", 0.6679, 0.1704, 0.0134], ["C", 0.8356, 0.5049, 0.0124], ["C", 0.0017, 0.8373, 0.0141], ["C", 0.9999, 0.3367, 0.0129], ["Si", 0.1667, 0.6668, 0.0531], ["Si", 0.3337, 0.001, 0.0531], ["Si", 0.1667, 0.1673, 0.0533], ["Si", 0.3324, 0.4994, 0.0536], ["Si", 0.5, 0.8337, 0.0538], ["Si", 0.4999, 0.334, 0.0533], ["Si", 0.6671, 0.667, 0.0536], ["Si", 0.8331, 0.0004, 0.0527], ["Si", 0.6672, 0.1674, 0.0533], ["Si", 0.834, 0.5009, 0.0529], ["Si", 0.0003, 0.8341, 0.0536], ["Si", 0.9998, 0.3339, 0.0531], ["C", 0.1667, 0.5, 0.0668], ["C", 0.3333, 0.8333, 0.0668], ["C", 0.1667, 1.0, 0.0668], ["C", 0.3333, 0.3333, 0.0668], ["C", 0.5, 0.6667, 0.0668], ["C", 0.5, 0.1667, 0.0668], ["C", 0.6667, 0.5, 0.0668], ["C", 0.8333, 0.8333, 0.0668], ["C", 0.6667, 1.0, 0.0668], ["C", 0.8333, 0.3333, 0.0668], ["C", 0.0, 0.6667, 0.0668], ["C", 0.0, 0.1667, 0.0668], ["Si", 0.1667, 0.5, 0.1071], ["Si", 0.3333, 0.8333, 0.1071], ["Si", 0.1667, 1.0, 0.1071], ["Si", 0.3333, 0.3333, 0.1071], ["Si", 0.5, 0.6667, 0.1071], ["Si", 0.5, 0.1667, 0.1071], ["Si", 0.6667, 0.5, 0.1071], ["Si", 0.8333, 0.8333, 0.1071], ["Si", 0.6667, 1.0, 0.1071], ["Si", 0.8333, 0.3333, 0.1071], ["Si", 0.0, 0.6667, 0.1071], ["Si", 0.0, 0.1667, 0.1071], ["C", 0.1667, 0.6667, 0.1205], ["C", 0.3333, 0.0, 0.1205], ["C", 0.1667, 0.1667, 0.1205], ["C", 0.3333, 0.5, 0.1205], ["C", 0.5, 0.8333, 0.1205], ["C", 0.5, 0.3333, 0.1205], ["C", 0.6667, 0.6667, 0.1205], ["C", 0.8333, 0.0, 0.1205], ["C", 0.6667, 0.1667, 0.1205], ["C", 0.8333, 0.5, 0.1205], ["C", 0.0, 0.8333, 0.1205], ["C", 0.0, 0.3333, 0.1205], ["Si", 0.1667, 0.6667, 0.1607], ["Si", 0.3333, 0.0, 0.1607], ["Si", 0.1667, 0.1667, 0.1607], ["Si", 0.3333, 0.5, 0.1607], ["Si", 0.5, 0.8333, 0.1607], ["Si", 0.5, 0.3333, 0.1607], ["Si", 0.6667, 0.6667, 0.1607], ["Si", 0.8333, 0.0, 0.1607], ["Si", 0.6667, 0.1667, 0.1607], ["Si", 0.8333, 0.5, 0.1607], ["Si", 0.0, 0.8333, 0.1607], ["Si", 0.0, 0.3333, 0.1607], ["C", 1.0, 0.5, 0.174], ["C", 0.1667, 0.8333, 0.174], ["C", 0.0, 0.0, 0.174], ["C", 0.1667, 0.3333, 0.174], ["C", 0.3333, 0.6667, 0.174], ["C", 0.3333, 0.1667, 0.174], ["C", 0.5, 0.5, 0.174], ["C", 0.6667, 0.8333, 0.174], ["C", 0.5, 1.0, 0.174], ["C", 0.6667, 0.3333, 0.174], ["C", 0.8333, 0.6667, 0.174], ["C", 0.8333, 0.1667, 0.174], ["Si", 1.0, 0.5, 0.2142], ["Si", 0.1667, 0.8333, 0.2142], ["Si", 0.0, 0.0, 0.2142], ["Si", 0.1667, 0.3333, 0.2142], ["Si", 0.3333, 0.6667, 0.2142], ["Si", 0.3333, 0.1667, 0.2142], ["Si", 0.5, 0.5, 0.2142], ["Si", 0.6667, 0.8333, 0.2142], ["Si", 0.5, 1.0, 0.2142], ["Si", 0.6667, 0.3333, 0.2142], ["Si", 0.8333, 0.6667, 0.2142], ["Si", 0.8333, 0.1667, 0.2142], ["C", 0.1667, 0.6667, 0.2277], ["C", 0.3333, 0.0, 0.2277], ["C", 0.1667, 0.1667, 0.2277], ["C", 0.3333, 0.5, 0.2277], ["C", 0.5, 0.8333, 0.2277], ["C", 0.5, 0.3333, 0.2277], ["C", 0.6667, 0.6667, 0.2277], ["C", 0.8333, 0.0, 0.2277], ["C", 0.6667, 0.1667, 0.2277], ["C", 0.8333, 0.5, 0.2277], ["C", 0.0, 0.8333, 0.2277], ["C", 0.0, 0.3333, 0.2277], ["H", 0.1667, 0.6667, 0.2504], ["H", 0.3333, 0.0, 0.2504], ["H", 0.1667, 0.1667, 0.2504], ["H", 0.3333, 0.5, 0.2504], ["H", 0.5, 0.8333, 0.2504], ["H", 0.5, 0.3333, 0.2504], ["H", 0.6667, 0.6667, 0.2504], ["H", 0.8333, 0.0, 0.2504], ["H", 0.6667, 0.1667, 0.2504], ["H", 0.8333, 0.5, 0.2504], ["H", 0.0, 0.8333, 0.2504], ["H", 0.0, 0.3333, 0.2504], ["O", 0.623, 0.0124, 0.8403], ["O", 0.5599, 0.6558, 0.8642], ["O", 0.7221, 0.8473, 0.8279], ["O", 0.7987, 0.9716, 0.7081], ["P", 0.4957, 0.6656, 0.9514], ["O", 0.4967, 0.529, 0.9654], ["P", 0.0737, 0.5192, 0.723], ["P", 0.0129, 0.849, 0.7829], ["O", 0.6444, 0.8055, 0.6191], ["O", 0.6235, 0.6151, 0.6655], ["O", 0.4541, 0.5642, 0.7744], ["Hf", 0.8209, 0.7156, 0.6562], ["O", 0.2048, 0.6669, 0.6585], ["O", 0.0124, 0.0544, 0.6192], ["O", 0.2841, 0.4506, 0.6685], ["O", 0.5109, 0.806, 0.6705], ["P", 0.1498, 0.3527, 0.6842], ["O", 0.5799, 0.1992, 0.7518], ["O", 0.8041, 0.2665, 0.914], ["P", 0.4382, 0.0498, 0.7425], ["O", 0.0545, 0.9655, 0.8556], ["P", 0.9895, 0.8089, 0.8476], ["O", 0.5062, 0.1692, 0.6623], ["O", 0.0605, 0.2435, 0.9107], ["O", 0.3323, 0.2617, 0.9046], ["O", 0.1953, 0.5424, 0.7837], ["Hf", 0.9907, 0.3684, 0.9313], ["O", 0.7764, 0.444, 0.7657], ["O", 0.4909, 0.0238, 0.7141], ["O", 0.8339, 0.1917, 0.9636], ["Hf", 0.0125, 0.8255, 0.9394], ["O", 0.3597, 0.6659, 0.9656], ["O", 0.6169, 0.4583, 0.8334], ["O", 0.6336, 0.8028, 0.965], ["P", 0.9061, 0.9182, 0.703], ["O", 0.3968, 0.9242, 0.7625], ["O", 0.7539, 0.0494, 0.7968], ["O", 0.8456, 0.7532, 0.7086], ["O", 0.1621, 0.841, 0.9657], ["Hf", 0.9788, 0.0794, 0.8811], ["O", 0.0199, 0.5241, 0.6181], ["O", 0.03, 0.2295, 0.6614], ["O", 0.3264, 0.1806, 0.9646], ["O", 0.0218, 0.8014, 0.8151], ["O", 0.3712, 0.3615, 0.7393], ["P", 0.0744, 0.3905, 0.7775], ["Hf", 0.1845, 0.1673, 0.7453], ["O", 0.9543, 0.3435, 0.7988], ["P", 0.5033, 0.1688, 0.6316], ["O", 0.149, 0.2602, 0.7079], ["Hf", 0.8008, 0.2139, 0.8289], ["P", 0.4615, 0.253, 0.8946], ["O", 0.1435, 0.7965, 0.6188], ["O", 0.0561, 0.758, 0.7643], ["O", 0.149, 0.3253, 0.9635], ["O", 0.0058, 0.4992, 0.9635], ["P", 0.0426, 0.6713, 0.8964], ["O", 0.0486, 0.5323, 0.8985], ["P", 0.6371, 0.316, 0.7767], ["Hf", 0.1784, 0.1808, 0.9385], ["O", 0.6482, 0.2448, 0.8026], ["P", 0.0905, 0.6587, 0.6403], ["O", 0.8238, 0.7226, 0.8526], ["Hf", 0.3836, 0.7151, 0.7669], ["Hf", 0.584, 0.9042, 0.7046], ["O", 0.3652, 0.1663, 0.6173], ["P", 0.4942, 0.4695, 0.7578], ["O", 0.9391, 0.1853, 0.8519], ["O", 0.8302, 0.6889, 0.6157], ["O", 0.1046, 0.0112, 0.7797], ["O", 0.5207, 0.3659, 0.7794], ["O", 0.227, 0.6284, 0.7297], ["O", 0.517, 0.0041, 0.9654], ["O", 0.8736, 0.1842, 0.6182], ["O", 0.6389, 0.3055, 0.6171], ["O", 0.5164, 0.7703, 0.7351], ["O", 0.7832, 0.9005, 0.8799], ["P", 0.6181, 0.3654, 0.8558], ["O", 0.7371, 0.325, 0.8552], ["O", 0.6617, 0.3345, 0.9653], ["O", 0.853, 0.7842, 0.7742], ["O", 0.9608, 0.6411, 0.6577], ["O", 0.0632, 0.002, 0.9133], ["O", 0.8479, 0.696, 0.9651], ["O", 0.0079, 0.3971, 0.7467], ["O", 0.0491, 0.7169, 0.8617], ["P", 0.6428, 0.9294, 0.8158], ["O", 0.9658, 0.5694, 0.7183], ["O", 0.6049, 0.4068, 0.8891], ["O", 0.936, 0.9267, 0.6708], ["O", 0.1639, 0.8029, 0.9105], ["O", 0.3194, 0.0869, 0.7387], ["O", 0.1215, 0.2789, 0.7719], ["O", 0.6317, 0.5524, 0.7404], ["O", 0.3413, 0.6579, 0.615], ["O", 0.5048, 0.8172, 0.8013], ["O", 0.4908, 0.6612, 0.9207], ["Hf", 0.4679, 0.6385, 0.645], ["O", 0.1505, 0.3243, 0.6157], ["O", 0.5044, 0.0331, 0.6173], ["P", 0.0163, 0.1956, 0.6293], ["P", 0.7035, 0.774, 0.8588], ["O", 0.4586, 0.2153, 0.8614], ["O", 0.9037, 0.6621, 0.9078], ["O", 0.0212, 0.0074, 0.9647], ["O", 0.4819, 0.4955, 0.6162], ["Hf", 0.8499, 0.6365, 0.7441], ["Hf", 0.6449, 0.1774, 0.942], ["O", 0.062, 0.4288, 0.6946], ["O", 0.0366, 0.9982, 0.7222], ["O", 0.4925, 0.1547, 0.9125]]}, "structure_after_r2scan": {"lattice_angstrom": [[9.228, 5.328, 0.0], [-9.228, 5.328, 0.0], [0.0, 0.0, 47.01]], "sites_fractional": [["Si", 0.0024, 0.5052, 0.5834], ["Si", 0.1636, 0.826, 0.5841], ["Si", 0.0019, 0.0044, 0.5828], ["Si", 0.17, 0.3369, 0.5804], ["Si", 0.3356, 0.6652, 0.5826], ["Si", 0.3387, 0.1664, 0.5824], ["Si", 0.4976, 0.4972, 0.5828], ["Si", 0.6637, 0.8237, 0.5863], ["Si", 0.5002, 0.0001, 0.583], ["Si", 0.6644, 0.3317, 0.5823], ["Si", 0.8284, 0.6652, 0.5811], ["Si", 0.8364, 0.1672, 0.5822], ["C", 0.1678, 0.666, 0.5693], ["C", 0.3305, 0.9954, 0.5702], ["C", 0.1704, 0.1675, 0.57], ["C", 0.3331, 0.4993, 0.5682], ["C", 0.503, 0.8351, 0.5709], ["C", 0.5004, 0.3321, 0.5687], ["C", 0.6632, 0.6641, 0.5686], ["C", 0.8319, 0.9973, 0.571], ["C", 0.6695, 0.1663, 0.57], ["C", 0.8328, 0.4981, 0.57], ["C", 0.0014, 0.8362, 0.5707], ["C", 0.0004, 0.3358, 0.5697], ["Si", 0.167, 0.6667, 0.5294], ["Si", 0.3323, 0.9982, 0.5297], ["Si", 0.168, 0.1666, 0.5292], ["Si", 0.3333, 0.4999, 0.5289], ["Si", 0.501, 0.8338, 0.5301], ["Si", 0.5002, 0.3336, 0.5291], ["Si", 0.6653, 0.6663, 0.5293], ["Si", 0.832, 0.9983, 0.5299], ["Si", 0.6675, 0.1664, 0.5294], ["Si", 0.8327, 0.499, 0.5295], ["Si", 0.0007, 0.8347, 0.5297], ["Si", 0.9999, 0.3346, 0.5292], ["C", 0.1667, 0.5, 0.5161], ["C", 0.3333, 0.8333, 0.5161], ["C", 0.1667, 1.0, 0.5161], ["C", 0.3333, 0.3333, 0.5161], ["C", 0.5, 0.6667, 0.5161], ["C", 0.5, 0.1667, 0.5161], ["C", 0.6667, 0.5, 0.5161], ["C", 0.8333, 0.8333, 0.5161], ["C", 0.6667, 1.0, 0.5161], ["C", 0.8333, 0.3333, 0.5161], ["C", 0.0, 0.6667, 0.5161], ["C", 0.0, 0.1667, 0.5161], ["Si", 0.1667, 0.5, 0.4758], ["Si", 0.3333, 0.8333, 0.4758], ["Si", 0.1667, 1.0, 0.4758], ["Si", 0.3333, 0.3333, 0.4758], ["Si", 0.5, 0.6667, 0.4758], ["Si", 0.5, 0.1667, 0.4758], ["Si", 0.6667, 0.5, 0.4758], ["Si", 0.8333, 0.8333, 0.4758], ["Si", 0.6667, 1.0, 0.4758], ["Si", 0.8333, 0.3333, 0.4758], ["Si", 0.0, 0.6667, 0.4758], ["Si", 0.0, 0.1667, 0.4758], ["C", 0.1667, 0.6667, 0.4624], ["C", 0.3333, 0.0, 0.4624], ["C", 0.1667, 0.1667, 0.4624], ["C", 0.3333, 0.5, 0.4624], ["C", 0.5, 0.8333, 0.4624], ["C", 0.5, 0.3333, 0.4624], ["C", 0.6667, 0.6667, 0.4624], ["C", 0.8333, 0.0, 0.4624], ["C", 0.6667, 0.1667, 0.4624], ["C", 0.8333, 0.5, 0.4624], ["C", 0.0, 0.8333, 0.4624], ["C", 0.0, 0.3333, 0.4624], ["Si", 0.1667, 0.6667, 0.4223], ["Si", 0.3333, 0.0, 0.4223], ["Si", 0.1667, 0.1667, 0.4223], ["Si", 0.3333, 0.5, 0.4223], ["Si", 0.5, 0.8333, 0.4223], ["Si", 0.5, 0.3333, 0.4223], ["Si", 0.6667, 0.6667, 0.4223], ["Si", 0.8333, 0.0, 0.4223], ["Si", 0.6667, 0.1667, 0.4223], ["Si", 0.8333, 0.5, 0.4223], ["Si", 0.0, 0.8333, 0.4223], ["Si", 0.0, 0.3333, 0.4223], ["C", 1.0, 0.5, 0.409], ["C", 0.1667, 0.8333, 0.409], ["C", 0.0, 0.0, 0.409], ["C", 0.1667, 0.3333, 0.409], ["C", 0.3333, 0.6667, 0.409], ["C", 0.3333, 0.1667, 0.409], ["C", 0.5, 0.5, 0.409], ["C", 0.6667, 0.8333, 0.409], ["C", 0.5, 1.0, 0.409], ["C", 0.6667, 0.3333, 0.409], ["C", 0.8333, 0.6667, 0.409], ["C", 0.8333, 0.1667, 0.409], ["Si", 1.0, 0.5, 0.3687], ["Si", 0.1667, 0.8333, 0.3687], ["Si", 0.0, 0.0, 0.3687], ["Si", 0.1667, 0.3333, 0.3687], ["Si", 0.3333, 0.6667, 0.3687], ["Si", 0.3333, 0.1667, 0.3687], ["Si", 0.5, 0.5, 0.3687], ["Si", 0.6667, 0.8333, 0.3687], ["Si", 0.5, 1.0, 0.3687], ["Si", 0.6667, 0.3333, 0.3687], ["Si", 0.8333, 0.6667, 0.3687], ["Si", 0.8333, 0.1667, 0.3687], ["C", 0.1667, 0.6667, 0.3553], ["C", 0.3333, 0.0, 0.3553], ["C", 0.1667, 0.1667, 0.3553], ["C", 0.3333, 0.5, 0.3553], ["C", 0.5, 0.8333, 0.3553], ["C", 0.5, 0.3333, 0.3553], ["C", 0.6667, 0.6667, 0.3553], ["C", 0.8333, 0.0, 0.3553], ["C", 0.6667, 0.1667, 0.3553], ["C", 0.8333, 0.5, 0.3553], ["C", 0.0, 0.8333, 0.3553], ["C", 0.0, 0.3333, 0.3553], ["H", 0.1667, 0.6667, 0.3325], ["H", 0.3333, 0.0, 0.3325], ["H", 0.1667, 0.1667, 0.3325], ["H", 0.3333, 0.5, 0.3325], ["H", 0.5, 0.8333, 0.3325], ["H", 0.5, 0.3333, 0.3325], ["H", 0.6667, 0.6667, 0.3325], ["H", 0.8333, 0.0, 0.3325], ["H", 0.6667, 0.1667, 0.3325], ["H", 0.8333, 0.5, 0.3325], ["H", 0.0, 0.8333, 0.3325], ["H", 0.0, 0.3333, 0.3325], ["Si", 0.0007, 0.5003, 0.9984], ["Si", 0.1679, 0.8354, 0.0005], ["Si", 0.0028, 0.9992, 0.0002], ["Si", 0.1626, 0.3315, 0.9995], ["Si", 0.3354, 0.6672, 0.001], ["Si", 0.3336, 0.1688, 0.9996], ["Si", 0.4998, 0.5035, 0.0007], ["Si", 0.6631, 0.8303, 0.0007], ["Si", 0.5011, 0.9992, 0.0005], ["Si", 0.6664, 0.3354, 0.0002], ["Si", 0.8355, 0.6702, 0.9997], ["Si", 0.8331, 0.1705, 0.9993], ["C", 0.1677, 0.6668, 0.0125], ["C", 0.3351, 0.0024, 0.013], ["C", 0.1664, 0.1677, 0.0134], ["C", 0.3304, 0.4977, 0.0134], ["C", 0.4999, 0.8333, 0.0144], ["C", 0.5, 0.3363, 0.0128], ["C", 0.6676, 0.6671, 0.0138], ["C", 0.8329, 0.0002, 0.0113], ["C", 0.6671, 0.1682, 0.0137], ["C", 0.8348, 0.5019, 0.0124], ["C", 0.001, 0.8344, 0.0143], ["C", 0.9995, 0.3342, 0.0131], ["Si", 0.1667, 0.6663, 0.0531], ["Si", 0.3336, 0.0006, 0.0533], ["Si", 0.1666, 0.1668, 0.0534], ["Si", 0.3322, 0.4989, 0.0535], ["Si", 0.4998, 0.8333, 0.0539], ["Si", 0.4999, 0.334, 0.0533], ["Si", 0.667, 0.6666, 0.0536], ["Si", 0.8331, 0.9999, 0.0529], ["Si", 0.667, 0.1671, 0.0535], ["Si", 0.8339, 0.5003, 0.053], ["Si", 0.0001, 0.8336, 0.0537], ["Si", 0.9998, 0.3335, 0.0532], ["C", 0.1667, 0.5, 0.0668], ["C", 0.3333, 0.8333, 0.0668], ["C", 0.1667, 1.0, 0.0668], ["C", 0.3333, 0.3333, 0.0668], ["C", 0.5, 0.6667, 0.0668], ["C", 0.5, 0.1667, 0.0668], ["C", 0.6667, 0.5, 0.0668], ["C", 0.8333, 0.8333, 0.0668], ["C", 0.6667, 1.0, 0.0668], ["C", 0.8333, 0.3333, 0.0668], ["C", 0.0, 0.6667, 0.0668], ["C", 0.0, 0.1667, 0.0668], ["Si", 0.1667, 0.5, 0.1071], ["Si", 0.3333, 0.8333, 0.1071], ["Si", 0.1667, 1.0, 0.1071], ["Si", 0.3333, 0.3333, 0.1071], ["Si", 0.5, 0.6667, 0.1071], ["Si", 0.5, 0.1667, 0.1071], ["Si", 0.6667, 0.5, 0.1071], ["Si", 0.8333, 0.8333, 0.1071], ["Si", 0.6667, 1.0, 0.1071], ["Si", 0.8333, 0.3333, 0.1071], ["Si", 0.0, 0.6667, 0.1071], ["Si", 0.0, 0.1667, 0.1071], ["C", 0.1667, 0.6667, 0.1205], ["C", 0.3333, 0.0, 0.1205], ["C", 0.1667, 0.1667, 0.1205], ["C", 0.3333, 0.5, 0.1205], ["C", 0.5, 0.8333, 0.1205], ["C", 0.5, 0.3333, 0.1205], ["C", 0.6667, 0.6667, 0.1205], ["C", 0.8333, 0.0, 0.1205], ["C", 0.6667, 0.1667, 0.1205], ["C", 0.8333, 0.5, 0.1205], ["C", 0.0, 0.8333, 0.1205], ["C", 0.0, 0.3333, 0.1205], ["Si", 0.1667, 0.6667, 0.1607], ["Si", 0.3333, 0.0, 0.1607], ["Si", 0.1667, 0.1667, 0.1607], ["Si", 0.3333, 0.5, 0.1607], ["Si", 0.5, 0.8333, 0.1607], ["Si", 0.5, 0.3333, 0.1607], ["Si", 0.6667, 0.6667, 0.1607], ["Si", 0.8333, 0.0, 0.1607], ["Si", 0.6667, 0.1667, 0.1607], ["Si", 0.8333, 0.5, 0.1607], ["Si", 0.0, 0.8333, 0.1607], ["Si", 0.0, 0.3333, 0.1607], ["C", 1.0, 0.5, 0.174], ["C", 0.1667, 0.8333, 0.174], ["C", 0.0, 0.0, 0.174], ["C", 0.1667, 0.3333, 0.174], ["C", 0.3333, 0.6667, 0.174], ["C", 0.3333, 0.1667, 0.174], ["C", 0.5, 0.5, 0.174], ["C", 0.6667, 0.8333, 0.174], ["C", 0.5, 1.0, 0.174], ["C", 0.6667, 0.3333, 0.174], ["C", 0.8333, 0.6667, 0.174], ["C", 0.8333, 0.1667, 0.174], ["Si", 1.0, 0.5, 0.2142], ["Si", 0.1667, 0.8333, 0.2142], ["Si", 0.0, 0.0, 0.2142], ["Si", 0.1667, 0.3333, 0.2142], ["Si", 0.3333, 0.6667, 0.2142], ["Si", 0.3333, 0.1667, 0.2142], ["Si", 0.5, 0.5, 0.2142], ["Si", 0.6667, 0.8333, 0.2142], ["Si", 0.5, 1.0, 0.2142], ["Si", 0.6667, 0.3333, 0.2142], ["Si", 0.8333, 0.6667, 0.2142], ["Si", 0.8333, 0.1667, 0.2142], ["C", 0.1667, 0.6667, 0.2277], ["C", 0.3333, 0.0, 0.2277], ["C", 0.1667, 0.1667, 0.2277], ["C", 0.3333, 0.5, 0.2277], ["C", 0.5, 0.8333, 0.2277], ["C", 0.5, 0.3333, 0.2277], ["C", 0.6667, 0.6667, 0.2277], ["C", 0.8333, 0.0, 0.2277], ["C", 0.6667, 0.1667, 0.2277], ["C", 0.8333, 0.5, 0.2277], ["C", 0.0, 0.8333, 0.2277], ["C", 0.0, 0.3333, 0.2277], ["H", 0.1667, 0.6667, 0.2504], ["H", 0.3333, 0.0, 0.2504], ["H", 0.1667, 0.1667, 0.2504], ["H", 0.3333, 0.5, 0.2504], ["H", 0.5, 0.8333, 0.2504], ["H", 0.5, 0.3333, 0.2504], ["H", 0.6667, 0.6667, 0.2504], ["H", 0.8333, 0.0, 0.2504], ["H", 0.6667, 0.1667, 0.2504], ["H", 0.8333, 0.5, 0.2504], ["H", 0.0, 0.8333, 0.2504], ["H", 0.0, 0.3333, 0.2504], ["O", 0.6201, 0.9881, 0.8419], ["O", 0.5704, 0.6334, 0.867], ["O", 0.7148, 0.8205, 0.8286], ["O", 0.7891, 0.9542, 0.7117], ["P", 0.4975, 0.6671, 0.9518], ["O", 0.4974, 0.5296, 0.9655], ["P", 0.0681, 0.5005, 0.724], ["P", 0.0128, 0.8291, 0.7836], ["O", 0.6592, 0.7998, 0.6206], ["O", 0.6197, 0.6038, 0.6661], ["O", 0.4495, 0.5433, 0.7765], ["Hf", 0.8095, 0.7189, 0.6528], ["O", 0.1929, 0.6578, 0.6591], ["O", 0.0107, 0.0472, 0.6197], ["O", 0.2811, 0.4395, 0.6695], ["O", 0.507, 0.7883, 0.6717], ["P", 0.1466, 0.3376, 0.6849], ["O", 0.5728, 0.1797, 0.7532], ["O", 0.7996, 0.2568, 0.9146], ["P", 0.4326, 0.0295, 0.744], ["O", 0.0619, 0.9496, 0.856], ["P", 0.9978, 0.7932, 0.8478], ["O", 0.5044, 0.1697, 0.6625], ["O", 0.0504, 0.2228, 0.9115], ["O", 0.3252, 0.2464, 0.9037], ["O", 0.1901, 0.521, 0.785], ["Hf", 0.9851, 0.3524, 0.9328], ["O", 0.7736, 0.4255, 0.7666], ["O", 0.4839, 0.003, 0.7155], ["O", 0.8309, 0.1858, 0.9642], ["Hf", 0.0121, 0.8122, 0.9398], ["O", 0.3612, 0.6658, 0.9659], ["O", 0.6257, 0.4418, 0.8345], ["O", 0.635, 0.8026, 0.9656], ["P", 0.896, 0.9015, 0.7048], ["O", 0.3953, 0.9061, 0.7644], ["O", 0.7473, 0.0237, 0.7978], ["O", 0.8371, 0.739, 0.7108], ["O", 0.1623, 0.837, 0.9662], ["Hf", 0.9851, 0.0642, 0.8814], ["O", 0.0106, 0.5244, 0.6186], ["O", 0.0285, 0.2175, 0.6619], ["O", 0.3265, 0.1779, 0.965], ["O", 0.0322, 0.7852, 0.8154], ["O", 0.3668, 0.3392, 0.7417], ["P", 0.0684, 0.3696, 0.7784], ["Hf", 0.1784, 0.1466, 0.7465], ["O", 0.9487, 0.3217, 0.7997], ["P", 0.5023, 0.1683, 0.6317], ["O", 0.1502, 0.2476, 0.7086], ["Hf", 0.7973, 0.1902, 0.83], ["P", 0.4543, 0.235, 0.8947], ["O", 0.1453, 0.7977, 0.6192], ["O", 0.0559, 0.7417, 0.7641], ["O", 0.1453, 0.3162, 0.9639], ["O", 0.0047, 0.4919, 0.9638], ["P", 0.0465, 0.6553, 0.8973], ["O", 0.0506, 0.516, 0.8993], ["P", 0.635, 0.2977, 0.7778], ["Hf", 0.1745, 0.1695, 0.9396], ["O", 0.6464, 0.2257, 0.8036], ["P", 0.0832, 0.6595, 0.6407], ["O", 0.8319, 0.7073, 0.852], ["Hf", 0.3782, 0.6935, 0.7682], ["Hf", 0.5756, 0.8828, 0.7061], ["O", 0.3641, 0.165, 0.6175], ["P", 0.4902, 0.4495, 0.7597], ["O", 0.9385, 0.1655, 0.8521], ["O", 0.8255, 0.6664, 0.6146], ["O", 0.0992, 0.992, 0.7807], ["O", 0.5198, 0.3489, 0.7815], ["O", 0.2207, 0.6099, 0.7311], ["O", 0.5148, 0.9991, 0.9662], ["O", 0.8723, 0.1792, 0.6188], ["O", 0.6382, 0.3041, 0.6173], ["O", 0.5071, 0.7453, 0.736], ["O", 0.7914, 0.8836, 0.88], ["P", 0.6183, 0.3446, 0.8568], ["O", 0.7332, 0.2983, 0.8569], ["O", 0.6587, 0.3273, 0.9654], ["O", 0.8504, 0.7596, 0.7766], ["O", 0.96, 0.6564, 0.6582], ["O", 0.0648, 0.9882, 0.9137], ["O", 0.8477, 0.6896, 0.9655], ["O", 0.0025, 0.3782, 0.7477], ["O", 0.0564, 0.7018, 0.8624], ["P", 0.6373, 0.9048, 0.8171], ["O", 0.9594, 0.5493, 0.7193], ["O", 0.6017, 0.3861, 0.8898], ["O", 0.9236, 0.9185, 0.6726], ["O", 0.1666, 0.7855, 0.9118], ["O", 0.3118, 0.0636, 0.7406], ["O", 0.1148, 0.2576, 0.7729], ["O", 0.6265, 0.5333, 0.7421], ["O", 0.3442, 0.6558, 0.6161], ["O", 0.497, 0.7933, 0.8031], ["O", 0.4949, 0.6671, 0.921], ["Hf", 0.4582, 0.6201, 0.6461], ["O", 0.1487, 0.3189, 0.6163], ["O", 0.5036, 0.0319, 0.6179], ["P", 0.0144, 0.1887, 0.6295], ["P", 0.7094, 0.7539, 0.8596], ["O", 0.4558, 0.1975, 0.8617], ["O", 0.9067, 0.6468, 0.9079], ["O", 0.0204, 0.9997, 0.965], ["O", 0.48, 0.4895, 0.6164], ["Hf", 0.845, 0.6184, 0.7446], ["Hf", 0.6401, 0.1695, 0.9425], ["O", 0.0579, 0.4115, 0.6956], ["O", 0.0299, 0.9833, 0.7231], ["O", 0.4809, 0.1367, 0.9135]]}, "definitions": "The barrier for holes is the channel's valence edge less the insulator's, and that for electrons is the insulator's conduction edge less the channel's. By our own rule, the glass's valence edge passes over one filled level for every 20 anions, which in oxides usually puts it 0.2 to 0.7 eV under the highest, and with nitrogen can put it further. Its conduction edge passes over up to as many empty levels that are spread over fewer than ten atoms.", "run_times": ["r²SCAN and HSE06 on the channel's crystal (8 atoms): 8 s on 16 vCPUs (Intel Xeon).", "melt, quench and vibrations of the glass with PET-MAD, 6 runs (99 atoms): 1,644 to 2,021 s each on 4 vCPUs (AMD EPYC).", "r²SCAN relaxation of the glass in the DFT code, 6 runs (99 atoms): 142 to 767 s each on 16 vCPUs (AMD EPYC, Intel Xeon).", "levels of the glass in the DFT code, once with HSE06 and twice with dielectric-dependent PBE0, 6 runs (99 atoms): 315 to 812 s each on 16 vCPUs (AMD EPYC, Intel Xeon).", "melt and quench of the insulator on the channel with PET-MAD, 10 runs (279 atoms): 966 to 2,751 s each on 16 vCPUs (AMD EPYC, Intel Xeon).", "r²SCAN relaxation of the stack in the DFT code, 10 runs (375 atoms): 264 to 653 s each on 16 vCPUs (AMD EPYC, Intel Xeon)."]}